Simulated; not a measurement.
{"formula": "C8H6O5Zn", "space_group": "Pca2_1", "property": "band gap", "method": {"name": "HSE06, without phonons or spin–orbit coupling, but for the values that name the coupling", "program": "dft", "known_error": "In our tests on crystals other than halides to which it gave 4 to 6 eV, HSE06 missed 14 measured band gaps by 0.4 eV on average, nearly always too narrow, and 28 edges of absorption by as much, either way."}, "notes": ["Coordinates of k are in the reciprocal axes of the conventional cell."], "structure": {"cell": {"a": 8.279, "b": 5.947, "c": 16.781}, "sites": [["Zn", "4a", 0.1414, 0.0962, -0.0004], ["H", "4a", -0.0015, 0.4526, 0.4053], ["H", "4a", 0.0419, 0.595, 0.6514], ["H", "4a", 0.0809, 0.76, 0.7859], ["H", "4a", 0.1391, 0.3834, 0.5274], ["H", "4a", 0.1686, 0.9915, 0.2573], ["H", "4a", 0.19, 0.5132, 0.0251], ["C", "4a", 0.0082, 0.5009, 0.7042], ["C", "4a", 0.0149, 0.5259, 0.3468], ["C", "4a", 0.0299, 0.5937, 0.7792], ["C", "4a", 0.0594, 0.7132, 0.1963], ["C", "4a", 0.083, 0.8139, 0.1164], ["C", "4a", 0.0886, 0.7358, 0.339], ["C", "4a", 0.1105, 0.8294, 0.2638], ["C", "4a", 0.1558, 0.8524, 0.4097], ["O", "4a", 0.0498, 0.7017, 0.0542], ["O", "4a", 0.088, 0.8412, 0.4774], ["O", "4a", 0.1386, 0.0124, 0.1121], ["O", "4a", 0.213, 0.9582, 0.9003], ["O", "4a", 0.2539, 0.3899, 0.0019]], "relaxed_in": "r²SCAN+rVV10", "starting_structure": "a measured one from the Crystallography Open Database"}, "values": {"band_gap_eV": 4.66, "gap_type": "direct", "valence_top_at": "zone-boundary point k = (0, 0.5, 0)", "conduction_bottom_at": "zone-boundary point k = (0, 0.5, 0)", "least_direct_gap_eV": 4.66, "band_gap_with_spin_orbit_eV": 4.66}, "ground_state": {"method": "r²SCAN+rVV10", "program": "dft", "energy_above_hull_meV_per_atom": 151, "band_gap_eV": 3.88, "magnetic_order": "none"}, "notes_on_the_results": {"notes": ["Spin–orbit coupling doesn't change the gap in r²SCAN on this structure, and so is taken not to change HSE06's."]}, "run_times": {"this_property": ["HSE06 single point with band energies (80 atoms, 8 k-points, bands at 5 k-points): 70 s on 32 vCPUs (Intel Xeon).", "r²SCAN single point, 2 runs (80 atoms): 16 s (12 k-points) and 48 s (60 k-points) on 16 vCPUs (Intel Xeon).", "r²SCAN single point with band energies, 2 runs (80 atoms, 12 k-points): 23 s (bands at 11 k-points) and 44 s (bands at 23 k-points) on 16 vCPUs (Intel Xeon).", "r²SCAN+SOC single point with band energies (80 atoms, 12 k-points, with a search for the band edges over many further k-points): 7.3 min on 16 vCPUs (Intel Xeon).", "Together these used 3.2 vCPU-hours.", "Of these, the runs added for a study of the band edges with spin–orbit coupling (methods run: r²SCAN, r²SCAN+SOC) used 2.5 vCPU-hours.", "A calculation may also rest on runs that weren't added for it."]}}